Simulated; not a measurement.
{"formula": "Ni2Rh2AsP", "space_group": "P4mm", "property": "plasma frequency and Fermi velocity", "method": {"name": "r²SCAN", "program": "The DFT code and BoltzTraP2 26.3.1", "known_error": "In our tests on 28 metals, its plasma frequencies missed the measured ones by 13% in the median and were mostly too high, most of all in the magnets Fe and FeSn, at 1.7 and 2.6 times the measured."}, "notes": ["BoltzTraP2 interpolated the bands from 252 irreducible k-points. The sums over the Fermi surface are at 300 K, without spin–orbit coupling. The plasma frequency is Drude's, unscreened. All electrons are taken to have one mean free path λ, which isn't calculated. Correlations that make electrons heavier are left out."], "values": {"plasma_frequency_eV": 3.34, "rms_fermi_velocity_1e5_m_per_s": 6.46, "resistivity_times_mean_free_path_1e-16_ohm_m2": 29.7, "lowest_plasma_frequency_eV": 2.94, "highest_plasma_frequency_eV": 3.52, "resistivity_times_mean_free_path_along_best_axis_1e-16_ohm_m2": 27.1, "resistivity_times_mean_free_path_along_worst_axis_1e-16_ohm_m2": 36.7}, "structure": {"cell": {"a": 3.536, "c": 5.987}, "sites": [["Ni", "2c", 0.5, 0, 0], ["Rh", "1a", 0, 0, 0.3435], ["Rh", "1b", 0.5, 0.5, 0.6097], ["As", "1a", 0, 0, 0.7377], ["P", "1b", 0.5, 0.5, 0.2348]], "relaxed_in": "r²SCAN", "starting_structure": "a calculated one from the Open Quantum Materials Database"}, "ground_state": {"method": "r²SCAN", "program": "dft", "energy_above_hull_meV_per_atom": 3, "magnetic_order": "none"}, "notes_on_the_results": {"notes": ["The plasma frequency is 3.52 eV in the ab plane and 2.94 along c, with a root mean square of 3.34. On their own k-mesh, these sums have 0.13 states per eV and atom at the Fermi level.", "The resistivity times λ is 27.1 × 10⁻¹⁶ Ω m² in the ab plane and 36.7 along c, with a harmonic mean of 29.7."]}, "run_times": {"this_property": ["r²SCAN single point with band energies, 3 runs (6 atoms, 576 k-points): from 16 s (bands at 105 k-points) to 31 s (bands at 320 k-points) on 4 vCPUs (AMD EPYC), summing to 68 s.", "BoltzTraP2, band interpolation and Boltzmann transport, 2 runs (6 atoms, 3 bands): 6 s (105 irreducible k-points) and 6 s (252 irreducible k-points) on 4 vCPUs (Intel Xeon).", "Together these used 5.3 vCPU-minutes."]}}